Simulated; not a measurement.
{"formula": "C14H14Cl2N2O4Zn", "space_group": "C2/c", "property": "spin–orbit splittings at the band edges", "method": {"name": "r²SCAN with spin–orbit coupling", "program": "dft", "known_error": "In our tests on 11 semiconductors with no atom heavier than tellurium, r²SCAN's split-off energies were typically 5% under the measured ones (in Carrier and Wei, arXiv:cond-mat/0403409), while its gaps are usually too narrow, and its spin splittings have had only one test against measurement (Sakano et al., arXiv:1205.3005)."}, "notes": ["The bands, and so the gap, were made self-consistent with spin–orbit coupling, with no atom moved.", "The crystal has an inversion, which with time reversal keeps every level twofold, so no band's spins are split.", "Coordinates of k are in the reciprocal axes of the conventional cell.", "The remaining notes are on the crystal's structure and ground state.", "In a crystal of molecules, the gap in r²SCAN+rVV10 was typically 35 to 45% narrower than by G₀W₀ in our tests."], "structure": {"cell": {"a": 30.476, "b": 4.667, "c": 11.316, "beta": 97.67}, "sites": [["N", "8f", 0.0492, 0.1904, 0.3452], ["H", "8f", 0.0376, 0.2618, 0.4209], ["H", "8f", 0.0546, 0.3652, 0.2947], ["H", "8f", 0.0633, 0.1831, 0.0213], ["H", "8f", 0.1204, 0.1878, 0.2306], ["H", "8f", 0.1301, 0.4921, 0.0688], ["H", "8f", 0.1867, 0.1201, 0.7781], ["H", "8f", 0.2426, 0.1239, 0.5823], ["Zn", "4e", 0, 0.9567, 0.25], ["C", "8f", 0.0884, 0.0227, 0.3745], ["C", "8f", 0.0906, 0.1687, 0.9695], ["C", "8f", 0.1228, 0.04, 0.3051], ["C", "8f", 0.1278, 0.3391, 0.9962], ["C", "8f", 0.1599, 0.1317, 0.8318], ["C", "8f", 0.1626, 0.3207, 0.9282], ["C", "8f", 0.2014, 0.4931, 0.4604], ["O", "8f", 0.2036, 0.3291, 0.5466], ["O", "8f", 0.2324, 0.5156, 0.3907], ["Cl", "8f", 0.0323, 0.3286, 0.6269]], "relaxed_in": "r²SCAN+rVV10", "starting_structure": "a measured one from the Crystallography Open Database"}, "values": {"r²SCAN_gap_without_the_coupling_eV": 3.33, "r²SCAN_gap_with_the_coupling_eV": 3.33, "valence_top_at": "near k = (0.17, 0.5, 0)", "conduction_bottom_at": "Γ", "valence_spin_splitting_meV": 0, "valence_spin_splitting_coefficient_α_eV_Å": 0, "conduction_spin_splitting_meV": 0, "conduction_spin_splitting_coefficient_α_eV_Å": 0}, "ground_state": {"method": "r²SCAN+rVV10", "program": "dft", "energy_above_hull_meV_per_atom": 160, "magnetic_order": "none"}, "notes_on_the_results": {"notes": ["Without the coupling, neither edge is a threefold level that lies clear of the other bands, so no split-off energy is given."]}, "run_times": {"this_property": ["r²SCAN single point, 2 runs (74 atoms): 9 s (15 k-points) and 38 s (60 k-points) on 16 vCPUs (Intel Xeon).", "r²SCAN single point with band energies, 2 runs (74 atoms, 15 k-points): 37 s (bands at 40 k-points) and 86 s (bands at 46 k-points) on 16 vCPUs (Intel Xeon).", "r²SCAN+SOC single point with band energies (74 atoms, 15 k-points, with a search for the band edges over many further k-points): 87 s on 16 vCPUs (Intel Xeon).", "Together these used 69 vCPU-minutes."]}}